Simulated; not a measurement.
{"formula": "BaV2O5(SeO3)", "space_group": "Pnma", "property": "orbital make-up of the electronic states", "method": {"name": "r²SCAN, with Löwdin's projections of the states", "program": "our DFT code", "known_error": "In our tests on 61 crystals, our DFT code and VASP agreed within 0.05 eV on a centre and 1 point on a share nine times in ten, but another choice of orbitals often changes a share by 10 to 60% of itself, and typically moves a centre by 0.1 eV, or by 0.3 for an early metal's d and 0.7 for a metal's p."}, "notes": ["Our DFT code projects the states on free atoms' orbitals, made orthogonal by Löwdin's method, and our own script averages over energy, so counts and shares are approximate.", "A shell's centre is the mean energy of the middle 80% of its filled states, over all its element's atoms, and its marks are the means around their 10% and 90% points. Its count includes its share of the bonds, so a formally empty shell has one too.", "What a shell has below the lowest energy that is counted, as in the 2s bands of N, O and F, is left out, so its count can be short.", "Energies are from the valence-band top, and states are counted down to −12 eV, or −17 for Ba 5p. A shell may have gaps between its marks, so its centre is a mean and needn't be a level. Weight in a distant band can pull a mark far out, and the centre too.", "The shares of the highest filled and the lowest empty state are means over any states that are degenerate with them. Those within 0.3 eV can differ, since a flatter band nearby can outweigh that state.", "The rest of the states lies in shells that aren't named, such as most elements' outer s, or in no orbital, as between the atoms. Most metals' empty p shells aren't projected on, so their neighbours' counts and shares take in part of that weight.", "The empty d shell of Ba is projected on for the shares, and not for the counts.", "The d shell of Ba is wide enough to take in part of the neighbours' states, so its weight in the filled states can be too high.", "These states are calculated without spin–orbit coupling, which would split Ba 5p and Se 4p.", "The remaining notes are on the crystal's structure and ground state.", "In our tests on thirteen oxides of pentavalent V, the gap in r²SCAN was from 13% narrower than the measured one to 30% wider, and more often wider."], "structure": {"cell": {"a": 14.051, "b": 5.366, "c": 9.02}, "sites": [["Ba", "4c", 0.0784, 0.25, 0.199], ["V", "4c", 0.2868, 0.25, 0.4404], ["V", "4c", 0.3391, 0.25, 0.0313], ["Se", "4c", 0.1021, 0.25, 0.7798], ["O", "4c", 0.2754, 0.25, 0.1878], ["O", "4c", 0.3043, 0.25, 0.614], ["O", "4c", 0.451, 0.25, 0.079], ["O", "4c", 0.4851, 0.25, 0.7373], ["O", "8d", 0.112, 0.0041, 0.9061], ["O", "8d", 0.1932, 0.0133, 0.4226]], "relaxed_in": "r²SCAN", "starting_structure": "a measured one from the Crystallography Open Database"}, "values": {"filled_shells": {"Ba 5p": {"electrons_per_atom": 6.0, "centre_eV": -9.93, "lower_mark_eV": -10.2, "upper_mark_eV": -9.1}, "V 3d": {"electrons_per_atom": 2.9, "centre_eV": -3.18, "lower_mark_eV": -4.6, "upper_mark_eV": -1.6}, "Se 4p": {"electrons_per_atom": 2.1, "centre_eV": -4.46, "lower_mark_eV": -6.2, "upper_mark_eV": -0.9}, "O 2p": {"electrons_per_atom": 4.8, "centre_eV": -2.19, "lower_mark_eV": -4.7, "upper_mark_eV": -0.4}}, "shares_within_0.3_eV_of_the_valence_band_top_percent": {"O 2p": 86, "Se 4p": 5, "V 3d": 2, "Ba 5d": 1, "the rest": 6}, "shares_within_0.3_eV_of_the_conduction_band_bottom_percent": {"V 3d": 78, "O 2p": 17, "Se 4p": 2, "Ba 5d": 1, "the rest": 2}, "shares_of_the_highest_filled_state_percent": {"O 2p": 81, "Se 4p": 7, "V 3d": 2, "Ba 5d": 1, "the rest": 8}, "shares_of_the_lowest_empty_state_percent": {"V 3d": 80, "O 2p": 12, "Se 4p": 4, "Ba 5d": 2, "the rest": 3}}, "ground_state": {"method": "r²SCAN", "program": "our DFT code", "energy_above_hull_meV_per_atom": 0, "magnetic_order": "none"}, "notes_on_the_results": {"notes": ["The highest energy at which Ba 5p holds most of the states is −9.56 eV, and the next band begins 3.75 eV above that."]}, "run_times": {"this_property": ["Our DFT code, r²SCAN single point with density of states, 2 runs (48 atoms, 45 k-points, 264-point k-mesh for the density of states): 2.3 to 2.4 min each on 16 vCPUs (AMD EPYC).", "Of these, the runs added for the analysis of the shells (methods run: r²SCAN) used 37 vCPU-minutes.", "Of these, the runs added for the analysis of the band edges (methods run: r²SCAN) used 38 vCPU-minutes.", "A calculation may also rest on runs that weren't added for it."]}}